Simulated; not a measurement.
{"formula": "LuNbO4", "space_group": "C2/m", "property": "Seebeck coefficient against doping and temperature", "of": {"carriers": "electrons"}, "method": {"name": "Boltzmann equation at a constant relaxation time, on HSE06's bands with spin–orbit coupling, as our own script fitted them to its levels and r²SCAN's", "program": "The DFT code and BoltzTraP2 26.3.1", "known_error": "In our only tests with gaps over 1 eV in r²SCAN, on three oxides and TiCoSb, whose gaps reach 2.2 eV, it fell short of all 14 measured coefficients, typically by a third."}, "notes": ["BoltzTraP2 interpolated the bands from 247 k-points that symmetry leaves distinct, and misses further points near the edges by about 4 meV.", "Each mass is that of one parabolic band with as many electrons and the same conductivity or Seebeck coefficient.", "The values without an axis are for grains of all orientations side by side. In so low a symmetry the axes are the conductivity's principal ones, which are found anew at each doping and temperature.", "While one sign of carrier conducts, the coefficient depends on how the relaxation time changes with energy, and not on its length. The second set of values has scattering in proportion to the density of states, which in doped crystals missed measurements by more, nearly always falling short, and sometimes had the wrong sign.", "The highest power factor is sought among the dopings of 10¹⁷ to 10²¹ per cm³ that give the coefficient the carriers' own sign, and leave the Fermi level within 0.5 eV of the gap.", "Doping only moves the Fermi level in the static crystal's bands, which is crude at 10²¹ per cm³. Phonon drag and polarons are left out, and whether the crystal can be so doped or so heated isn't calculated.", "The remaining notes are on the crystal's structure and ground state.", "In a wide-gap oxide of Ti, V, Nb, Ta, Mo or W, the gap in r²SCAN is typically 0 to 15% below the measured edge of absorption, by our tests."], "caution": "Some of these results are doubtful; see the notes after them.", "values": {"net_doping_per_cm3": [1e+18, 1e+19, 1e+20, 1e+21], "seebeck_coefficient_microvolt_per_K": {"300 K": [-529, -332, -153, -43], "600 K": [-624, -426, -234, -74], "900 K": [-675, -477, -281, -104]}, "seebeck_coefficient_with_scattering_by_density_of_states_microvolt_per_K": {"300 K": [-472, -278, -107, -10], "600 K": [-562, -365, -176, -28], "900 K": [-614, -416, -221, -50]}, "seebeck_coefficient_by_axis_microvolt_per_K": {"best conducting": {"300 K": [-532, -336, -157, -52], "600 K": [-634, -436, -245, -87], "900 K": [-688, -490, -295, -118]}, "second": {"300 K": [-527, -331, -150, -33], "600 K": [-616, -418, -225, -54], "900 K": [-660, -462, -265, -80]}, "third": {"300 K": [-519, -323, -140, -4], "600 K": [-595, -397, -203, -20], "900 K": [-633, -435, -237, -43]}}, "conductivity_over_relaxation_time_1e18_per_ohm_m_s": {"300 K": [0.024, 0.24, 2.3, 19], "600 K": [0.022, 0.22, 2.1, 17], "900 K": [0.019, 0.19, 1.8, 14]}, "conductivity_over_relaxation_time_by_axis_1e18_per_ohm_m_s": {"best conducting": {"300 K": [0.04, 0.4, 3.9, 37], "600 K": [0.038, 0.38, 3.8, 34], "900 K": [0.035, 0.35, 3.5, 30]}, "second": {"300 K": [0.021, 0.21, 2.0, 15], "600 K": [0.018, 0.18, 1.8, 12], "900 K": [0.015, 0.15, 1.5, 10]}, "third": {"300 K": [0.01, 0.1, 0.97, 4.6], "600 K": [0.0083, 0.082, 0.77, 3.8], "900 K": [0.0061, 0.061, 0.57, 3.1]}}, "fermi_level_above_the_conduction_band_bottom_eV": {"300 K": [-0.09, -0.03, 0.05, 0.23], "600 K": [-0.25, -0.13, 0.01, 0.22], "900 K": [-0.42, -0.25, -0.06, 0.19]}, "conductivity_mass_in_electron_masses": {"300 K": [1.2, 1.2, 1.2, 1.5], "600 K": [1.3, 1.3, 1.3, 1.7], "900 K": [1.5, 1.5, 1.5, 1.9]}, "seebeck_mass_in_electron_masses": {"300 K": [1.3, 1.3, 1.4, 1.4], "600 K": [1.4, 1.4, 1.4, 1.3], "900 K": [1.4, 1.4, 1.4, 1.3]}, "highest_power_factor_over_relaxation_time_1e10_W_per_m_K2_s": {"300 K": 5.5, "600 K": 14, "900 K": 20}, "doping_at_that_power_factor_per_cm3": {"300 K": 2e+20, "600 K": 3e+20, "900 K": 4e+20}, "seebeck_coefficient_at_that_power_factor_microvolt_per_K": {"300 K": -121, "600 K": -151, "900 K": -171}, "gap_of_these_bands_eV": 4.87}, "structure": {"cell": {"a": 13.281, "b": 3.954, "c": 7.047, "beta": 106.57}, "sites": [["Lu", "4i", 0.1962, 0, 0.2915], ["Nb", "4i", 0.0987, 0, 0.7102], ["O", "4i", 0.0496, 0, 0.3675], ["O", "4i", 0.1332, 0, 0.9779], ["O", "4i", 0.243, 0, 0.6415], ["O", "4i", 0.3753, 0, 0.3069]], "relaxed_in": "r²SCAN", "starting_structure": "a calculated one from the Materials Project"}, "ground_state": {"method": "r²SCAN", "program": "dft", "energy_above_hull_meV_per_atom": 85, "magnetic_order": "none"}, "notes_on_the_results": {"notes": ["The bands are r²SCAN's, corrected by a fit to HSE06's own levels at 66 k-points. Near the edges the fit misses a point that is left out of it by about 28 meV, on average.", "The bands have a gap of 4.87 eV, against a gap of 3.64 eV in r²SCAN with spin–orbit coupling.", "Within 0.3 eV of their bottom, the conduction bands have minima at the zone-boundary point k = (0, 0, 0.5) (one valley). Here k is in the reciprocal axes of the conventional cell. Near the valence band's top the fit misses one of HSE06's own levels by 100 meV. Valleys with a barrier of under 15 meV between them count as one.", "The remaining notes are on the crystal's structure and ground state.", "The crystal lies 85 meV per atom above another structure of this formula, one from the Materials Project in space group C2/c."]}, "run_times": {"this_property": ["r²SCAN+SOC single point with band energies, 6 runs (12 atoms, 72 k-points): from 14 s (bands at 12 k-points) to 72 s (bands at 72 k-points) on 16 vCPUs (Intel Xeon), summing to 3.0 min.", "Gaussian-process model of a hybrid's correction to the bands, 5 runs: 2 to 4 s each on 4 vCPUs (Intel Xeon), summing to 14 s.", "HSE06+SOC single point with band energies, 4 runs (12 atoms, 30 k-points, light settings): from 64 s to 2.3 min (both of those: bands at 12 k-points) on 16 vCPUs, summing to 6.5 min.", "BoltzTraP2, band interpolation and Boltzmann transport (12 atoms, 12 bands, 247 irreducible k-points): 6 s on 4 vCPUs (Intel Xeon).", "BoltzTraP2, band interpolation and search for valleys (12 atoms, 12 bands, 247 irreducible k-points): 3 s on 4 vCPUs (Intel Xeon).", "Together these used 2.6 vCPU-hours."]}}